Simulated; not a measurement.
{"formula": "LaSn2Bi", "space_group": "P4/mmm", "property": "relaxed structure and formation energy", "method": {"name": "r²SCAN+rVV10", "program": "dft"}, "notes": ["A learned potential took the relaxation's first steps, and DFT finished it. No distortion of lower symmetry was looked for, except any that an order of spins or orbitals brings, so the crystal may be unstable against one.", "The values with spin–orbit coupling rest on a further run, with no atom moved. All the others leave it out.", "The hull is built from a list of measured and predicted phases of these elements, in the same method. Most of those were relaxed by a learned potential and then loosely by DFT, which in a few left the potential's cell as it was.", "Without spin–orbit coupling, which lowers free atoms of Tl, Pb, Bi and Po, the cohesive energy is too high.", "The states at the Fermi level are averaged over about 0.1 eV.", "The formation energy is relative to double hcp La, grey Sn and rhombohedral Bi.", "Our list of phases has no other structure of this formula, so none was compared."], "structure": {"cell": {"a": 4.77, "c": 5.016}, "sites": [["La", "1a", 0, 0, 0], ["Sn", "2e", 0, 0.5, 0.5], ["Bi", "1c", 0.5, 0.5, 0]], "relaxed_in": "r²SCAN+rVV10", "before_relaxation": {"source": "a calculated one from the Alexandria database", "space_group": "P4/mmm", "cell": {"a": 4.826, "c": 5.001}, "sites": [["La", "1a", 0, 0, 0], ["Sn", "2e", 0, 0.5, 0.5], ["Bi", "1c", 0.5, 0.5, 0]]}}, "values": {"formation_energy_eV_per_atom": -0.595, "energy_above_hull_meV_per_atom": 58, "cohesive_energy_eV_per_atom": 4.02, "band_gap_eV": 0.0, "states_at_fermi_level_per_eV_per_atom": 0.58, "unenhanced_sommerfeld_coefficient_mJ_per_K2_per_mol_of_atoms": 1.38, "density_g_per_cm3": 8.51, "volume_Å3_per_atom": 28.54, "magnetic_order": "none", "formation_energy_with_spin_orbit_eV_per_atom": -0.595, "band_gap_with_spin_orbit_eV": 0.0, "states_at_fermi_level_with_spin_orbit_per_eV_per_atom": 0.58, "dimensions_of_bonding": 3, "is_polar": false, "nearest_neighbours_Å": {"La–Bi": 3.37, "Sn–Sn": 3.37}, "neighbours": {"La": "4 Bi at 3.37 Å and 8 Sn at 3.46 Å [cuboctahedron]", "Sn": "4 Sn at 3.37 Å, 4 La at 3.46 Å and 4 Bi at 3.46 Å", "Bi": "4 La at 3.37 Å and 8 Sn at 3.46 Å [cuboctahedron]"}, "lowest_mixture_of_other_formulas": [{"formula": "LaBi", "space_group": "Fm-3m", "share_of_atoms": 0.5, "formation_energy_eV_per_atom": -1.305, "structure_is_from": "the Materials Project"}, {"formula": "Sn", "share_of_atoms": 0.5}], "energy_above_that_mixture_meV_per_atom": 58}, "notes_on_the_results": {"notes": ["The relaxed crystal is itself among the listed phases, one from Alexandria.", "No lower state came from starting with parallel or opposed spins."], "on_the_method": {"known_error": "On compounds with a large volume per atom in our tests, it missed measured formation enthalpies by 0.06 eV per atom and volumes by 1.7% on average. Its competing phases and elements may have used any of our builds. Put on one zero, their energies agreed within 0.13 meV per atom in nine of ten, but about one magnetic run in fifty ended in another state."}}, "run_times": {"relaxation_and_ground_state": ["The learned potential PET-MAD, first guess at the structure, which DFT may not use (4 atoms): 13 s on 4 vCPUs (Intel Xeon).", "r²SCAN+rVV10 single point, 9 runs: from 5 s (4 atoms, 288 k-points, light settings) to 14 s (8 atoms, 144 k-points, spin-polarised, light settings) on 4 vCPUs (AMD EPYC), summing to 86 s.", "r²SCAN+rVV10 relaxation (4 atoms, 320 k-points, 6 steps): 11 s on 4 vCPUs (AMD EPYC).", "r²SCAN+rVV10 relaxation (4 atoms, 1,764 k-points, 5 steps): 11 s on 16 vCPUs (AMD EPYC).", "r²SCAN+rVV10 single point with band energies (4 atoms, 360 k-points, bands at 193 k-points): 10 s on 4 vCPUs (AMD EPYC).", "r²SCAN+rVV10 single point with density of states (4 atoms, 1,296 k-points): 14 s on 4 vCPUs (AMD EPYC).", "r²SCAN+rVV10+SOC single point with density of states (4 atoms, 1,296 k-points): 16 s on 16 vCPUs (AMD EPYC).", "Together these used 16 vCPU-minutes."]}}